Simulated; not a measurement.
{"formula": "C8H11N5O3", "space_group": "P-1", "property": "refractive index and optical absorption", "method": {"name": "r²SCAN+rVV10 by independent particles, moved to HSE06's gap, without excitons, local fields, phonons or spin–orbit coupling", "program": "dft", "known_error": "In our tests on three crystals of molecules or rare-gas atoms the refractive index was 6 to 9% too high, partly because their relaxed cells are denser than the measured ones."}, "notes": ["Local fields, which are strong in a molecule or a molecular ion, would lower the index most along its bonds, and can halve the birefringence, though they hardly changed a carbonate's.", "The onsets rest on HSE06's gap, which is too narrow in such crystals, and leave out excitons, which lower a real edge and so take back much of that error, or reverse it. In our two tests, that gap lay 0.3 and 0.4 eV above the measured edge of absorption.", "The remaining notes are on the crystal's structure and ground state.", "In a crystal of molecules, the gap in r²SCAN+rVV10 was typically 35 to 45% narrower than by G₀W₀ in our tests."], "values": {"refractive_index_at_long_wavelengths": 1.74, "electronic_permittivity": 3.03, "refractive_index_at_589_nm": 1.78, "refractive_index_at_589_nm_by_polarisation": {"at 39° from a": 1.48, "at 45° from c": 1.87, "another way at 45° from c": 1.96}, "birefringence_at_long_wavelengths": 0.419, "birefringence_at_589_nm": 0.473, "abbe_number": 25, "onset_of_direct_absorption_at_1_per_μm_eV": 4.29, "onset_above_band_gap_eV": 0.08, "onset_of_direct_absorption_at_10_per_μm_eV": 4.38, "direct_absorption_at_589_nm_per_μm": 0, "efficiency_of_an_ideal_solar_cell_0.5_μm_thick_by_direct_absorption_percent": 0.0}, "structure": {"cell": {"a": 8.049, "b": 8.311, "c": 8.656, "alpha": 72.54, "beta": 62.17, "gamma": 64.57}, "sites": [["C", "2i", 0.0394, 0.1838, 0.1714], ["C", "2i", 0.0534, 0.7184, 0.949], ["C", "2i", 0.0526, 0.1951, 0.4452], ["C", "2i", 0.1493, 0.6093, 0.1674], ["C", "2i", 0.1963, 0.5613, 0.6492], ["C", "2i", 0.2063, 0.555, 0.92], ["C", "2i", 0.4156, 0.8765, 0.7114], ["C", "2i", 0.436, 0.2998, 0.7539], ["H", "2i", 0.0511, 0.8437, 0.4262], ["H", "2i", 0.0949, 0.1441, 0.8174], ["H", "2i", 0.1023, 0.2923, 0.4572], ["H", "2i", 0.1566, 0.5956, 0.2926], ["H", "2i", 0.1804, 0.0773, 0.3964], ["H", "2i", 0.3348, 0.9173, 0.9617], ["H", "2i", 0.3901, 0.2073, 0.8718], ["H", "2i", 0.457, 0.2521, 0.64], ["H", "2i", 0.4252, 0.6907, 0.2639], ["H", "2i", 0.4533, 0.2727, 0.1138], ["H", "2i", 0.4691, 0.2167, 0.3852], ["O", "2i", 0.1782, 0.0383, 0.1549], ["O", "2i", 0.2516, 0.4947, 0.5169], ["O", "2i", 0.2794, 1.0043, 0.675], ["N", "2i", 0.0196, 0.7508, 0.1099], ["N", "2i", 0.0426, 0.7269, 0.6813], ["N", "2i", 0.2662, 0.4862, 0.0555], ["N", "2i", 0.2798, 0.4765, 0.7728], ["N", "2i", 0.4364, 0.8403, 0.8621]], "relaxed_in": "r²SCAN+rVV10", "starting_structure": "a measured one from the Crystallography Open Database"}, "ground_state": {"method": "r²SCAN+rVV10", "program": "dft", "energy_above_hull_meV_per_atom": 142, "magnetic_order": "none"}, "notes_on_the_results": {"notes": ["Every transition is moved up by 0.80 eV, which makes the least direct gap 4.24 eV, as in HSE06. The band gap in HSE06 is 4.22 eV, and without phonons nothing is absorbed between the two.", "The transition across r²SCAN+rVV10's least direct gap, at Γ, is forbidden or nearly so: its Kane energy 2|p|²/m is under 0.01 eV. The first transition at that point whose mean Kane energy is 1 eV or more lies 0.14 eV higher.", "Some polarisation reaches 1 per μm at 4.27 eV, and at 5.41 eV all of them do, a spread of 1.15 eV. The first polarisation lies at 43° from a and the last at 37° from b, 89° apart. In between, the strongest absorption falls back to 0.68 per μm, at 5.15 eV.", "Up to 11 eV, the mean ε₂, smoothed by 0.1 eV, has peaks of 2.7 at 4.7 eV, 3.9 at 5.9 eV, 2.8 at 7.1 eV and 1.2 at 8.9 eV."]}, "run_times": {"this_property": ["HSE06 single point with band energies (54 atoms, 3×3×3 k-mesh, bands at 7 k-points): 33 s on 32 vCPUs (Intel Xeon).", "r²SCAN+rVV10 single point with independent-particle optics (54 atoms, 48 k-points, 206 bands, k·p interpolation between the k-points): 37 s on 16 vCPUs (AMD EPYC).", "r²SCAN+rVV10 single point with independent-particle optics (54 atoms, 48 k-points, 1 k-point for the optics, 73 empty bands): 27 s on 16 vCPUs (AMD EPYC).", "Together these used 35 vCPU-minutes."]}}